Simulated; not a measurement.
{"formula": "Mg2PuIrO8", "space_group": "Cmmm", "property": "effective masses", "method": {"name": "r²SCAN without spin–orbit coupling or phonons, as the bare bands' conductivity masses, averaged over each edge's carriers at 300 K", "program": "The DFT code and BoltzTraP2 26.3.1", "known_error": "We have no test on magnets or on f bands, whose masses depend strongly on the functional."}, "notes": ["A carrier's mass is the harmonic mean over directions.", "The distance to the next band is the least at one k-point, among the states within 0.1 eV of the edge.", "The moments are held in their order, which a real crystal may have lost at 300 K. Another order, even of nearly the same energy, can halve or double a heavy mass.", "Values are capped at 50 mₑ. A heavier mass is only rough, and the interpolation's noise can make it far too light.", "In reality an actinide's 5f bands are much changed by spin–orbit coupling and by correlation, which are left out, so the figures for any edge that is made of them are only a rough guide.", "The remaining notes are on the crystal's structure and ground state.", "A partly filled 5f shell has several states in r²SCAN, and a calculation can end in one that is up to 0.1 eV per atom above the lowest, with another gap and another ranking of the magnetic orders.", "r²SCAN puts the filled 5f levels of plutonium too high and the empty ones too low, so the real gap may be much wider than r²SCAN's, as it was by 1.5 to 2 eV in our tests of three dioxides.", "The ground state's two gaps alone don't show whether spin–orbit coupling has inverted the bands.", "The magnetic orders were compared without spin–orbit coupling, which is strong on Ir, and can change which is lowest.", "r²SCAN can choose the wrong magnetic order, or give one to a crystal that really has none."], "caution": "Some of these results are doubtful; see the notes after them.", "structure": {"cell": {"a": 6.492, "b": 6.816, "c": 6.223}, "sites": [["Mg", "4k", 0, 0, 0.2636], ["Pu", "2b", 0.5, 0, 0], ["Ir", "2c", 0.5, 0, 0.5], ["O", "4g", 0.2064, 0, 0], ["O", "4h", 0.2121, 0, 0.5], ["O", "8n", 0, 0.3055, 0.26]], "relaxed_in": "r²SCAN", "starting_structure": "a calculated one from the Alexandria database"}, "values": {"electron_mass_mₑ": 2.7, "electron_masses_by_direction_mₑ": {"along c": 0.93, "along a": 33, "along b": "over 50"}, "electron_density_of_states_mass_mₑ": 7.8, "effective_density_of_conduction_states_at_300_K_per_cm3": 5.5e+20, "distance_to_the_next_conduction_band_of_its_spin_eV": 0.2, "hole_mass_mₑ": 2.8, "hole_masses_by_direction_mₑ": {"along c": 1.6, "along a": 2.9, "along b": 10}, "hole_density_of_states_mass_mₑ": 3.4, "effective_density_of_valence_states_at_300_K_per_cm3": 1.6e+20, "distance_to_the_next_valence_band_of_its_spin_eV": 0.3}, "ground_state": {"method": "r²SCAN", "program": "dft", "energy_above_hull_meV_per_atom": 37, "magnetic_order": "antiferromagnetic"}, "notes_on_the_results": {"notes": ["Electrons: 0.93 mₑ along c, 32.9 along a and 970 along b, with a harmonic mean of 2.71. Their density-of-states mass, with all bands and valleys, is 7.84 mₑ. At the edge's own wavevector, the next band of its spin lies 0.31 eV higher. Among the states within 0.1 eV of the edge, that vertical distance falls to about 0.20 eV.", "The gap of these bands, 0.23 eV, is well under HSE06's, 0.87, but HSE06 can overstate the gaps of such compounds, so either may be the nearer.", "The real crystal may be a metal, without these band edges.", "The magnetic cell is twice as large as the crystal's primitive cell. That folds the bands, so the next band can be the same one, brought from another wavevector.", "The remaining notes are on the crystal's structure and ground state.", "The ground state's moments on plutonium are the spins alone, without the orbital moments that spin–orbit coupling brings. The real moments on plutonium, and their order, may be quite different, or they may vanish."]}, "run_times": {"this_property": ["r²SCAN single point with band energies, 6 runs (24 atoms, 150 k-points, spin-polarised): from 74 s (bands at 45 k-points) to 4.3 min (bands at 320 k-points) on 16 vCPUs (Intel Xeon), summing to 14 min.", "BoltzTraP2, band interpolation and Boltzmann transport (24 atoms, 14 bands, 462 irreducible k-points): 16 s on 4 vCPUs (AMD EPYC).", "Together these used 3.8 vCPU-hours."]}}